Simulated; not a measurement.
{"formula": "CsLuPo2", "space_group": "R-3m", "property": "Bader charges", "method": {"name": "r²SCAN+rVV10, with Bader's analysis of the density", "program": "our DFT code", "known_error": "In our tests on over 100 crystals, our DFT code's and VASP's mean charges of an element differed by 0.01 e in the median, and by about 0.3 e at most, in perchlorates, where our DFT code's match a calculation with all the electrons."}, "notes": ["A Bader charge is not an oxidation state: in a salt it's usually smaller, and in an alloy it also counts how the atoms share the space.", "Our own script averages the atoms' charges, and gives any maximum of the density on a bond between two like atoms of a non-metal or metalloid to those atoms.", "The values leave out spin–orbit coupling.", "The remaining notes are on the crystal's structure and ground state.", "Nearly all the compounds of Po from which the hull is built are copies of like elements' compounds, so a missing competing phase is likelier than usual.", "Without spin–orbit coupling, the gap in r²SCAN+rVV10 of a compound of Pb, Bi or Po can be far wider than the real one, as it is in PbTe and Bi₂Te₃.", "With spin–orbit coupling a gap in r²SCAN+rVV10 is usually too narrow, so it needn't be nearer the real one than the gap without."], "structure": {"cell": {"a": 4.53, "c": 27.046}, "sites": [["Cs", "3a", 0, 0, 0], ["Lu", "3b", 0, 0, 0.5], ["Po", "6c", 0, 0, 0.2302]], "relaxed_in": "r²SCAN+rVV10", "starting_structure": "a guess, made by putting other elements into another crystal's structure, with its cell estimated from like compounds, by learned potentials and a fit to DFT's volumes"}, "values": {"mean_charges_e": {"Cs": 0.73, "Lu": 1.76, "Po": -1.25}, "mean_basin_volumes_Å3": {"Cs": 40.4, "Lu": 17.1, "Po": 51.4}}, "ground_state": {"method": "r²SCAN+rVV10", "program": "our DFT code", "energy_above_hull_meV_per_atom": 0, "magnetic_order": "none"}, "run_times": {"this_property": ["Our DFT code, r²SCAN+rVV10 single point with Bader charges (4 atoms, 256 k-points): 21 s on 4 vCPUs (Intel Xeon)."]}}